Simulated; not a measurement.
{"formula": "Sc3IrO6", "space_group": "R-3", "property": "Seebeck coefficient against doping and temperature", "of": {"carriers": "electrons"}, "method": {"name": "Boltzmann equation at a constant relaxation time, on HSE06's bands with spin–orbit coupling, as our own script fitted them to its levels and r²SCAN's", "program": "The DFT code and BoltzTraP2 26.3.1", "known_error": "In our only tests with gaps over 1 eV in r²SCAN, on three oxides and TiCoSb, whose gaps reach 2.2 eV, it fell short of all 14 measured coefficients, typically by a third."}, "notes": ["BoltzTraP2 interpolated the bands from 120 k-points that symmetry leaves distinct, and misses further points near the edges by about 1 meV.", "Each mass is that of one parabolic band with as many electrons and the same conductivity or Seebeck coefficient.", "The values without an axis are for grains of all orientations side by side.", "While one sign of carrier conducts, the coefficient depends on how the relaxation time changes with energy, and not on its length. The second set of values has scattering in proportion to the density of states, which in doped crystals missed measurements by more, nearly always falling short, and sometimes had the wrong sign.", "Doping only moves the Fermi level in the static crystal's bands, which is crude at 10²¹ per cm³. Phonon drag and polarons are left out, and whether the crystal can be so doped or so heated isn't calculated.", "The remaining notes are on the crystal's structure and ground state.", "In our tests on compounds of Rh, Ir, Pd, Pt or Au with oxygen or a halogen, the gap in r²SCAN was typically 30 to 50% narrower than HSE06's, which may itself be too wide.", "With spin–orbit coupling a gap in r²SCAN is usually too narrow, so it needn't be nearer the real one than the gap without."], "caution": "Some of these results are doubtful; see the notes after them.", "values": {"net_doping_per_cm3": [1e+18, 1e+19, 1e+20, 1e+21], "seebeck_coefficient_microvolt_per_K": {"300 K": [-746, -547, -350, -158], "600 K": [-798, -599, -401, -201], "900 K": [-823, -624, -426, -226]}, "seebeck_coefficient_with_scattering_by_density_of_states_microvolt_per_K": {"300 K": [-678, -480, -287, -124], "600 K": [-777, -579, -382, -191], "900 K": [-816, -618, -420, -223]}, "seebeck_coefficient_by_axis_microvolt_per_K": {"a": {"300 K": [-750, -551, -354, -162], "600 K": [-801, -602, -404, -204], "900 K": [-824, -625, -427, -226]}, "c": {"300 K": [-730, -532, -334, -136], "600 K": [-784, -585, -387, -188], "900 K": [-818, -619, -421, -223]}}, "conductivity_over_relaxation_time_1e18_per_ohm_m_s": {"300 K": [0.0072, 0.072, 0.71, 6.3], "600 K": [0.0049, 0.049, 0.48, 4.5], "900 K": [0.0037, 0.037, 0.37, 3.5]}, "conductivity_over_relaxation_time_by_axis_1e18_per_ohm_m_s": {"a": {"300 K": [0.0087, 0.086, 0.85, 7.7], "600 K": [0.006, 0.06, 0.6, 5.6], "900 K": [0.0046, 0.046, 0.46, 4.3]}, "c": {"300 K": [0.0043, 0.043, 0.42, 3.6], "600 K": [0.0026, 0.026, 0.25, 2.3], "900 K": [0.0019, 0.019, 0.18, 1.7]}}, "fermi_level_above_the_conduction_band_bottom_eV": {"300 K": [-0.16, -0.1, -0.04, 0.03], "600 K": [-0.38, -0.26, -0.14, -0.02], "900 K": [-0.62, -0.44, -0.26, -0.07]}, "conductivity_mass_in_electron_masses": {"300 K": [3.9, 3.9, 4.0, 4.5], "600 K": [5.8, 5.8, 5.8, 6.3], "900 K": [7.6, 7.6, 7.6, 8.1]}, "seebeck_mass_in_electron_masses": {"300 K": [7.1, 7.1, 7.0, 6.6], "600 K": [5.3, 5.3, 5.2, 4.9], "900 K": [4.3, 4.3, 4.2, 4.0]}, "highest_power_factor_over_relaxation_time_1e10_W_per_m_K2_s": {"300 K": 16, "600 K": 18, "900 K": 18}, "doping_at_that_power_factor_per_cm3": {"300 K": 7e+20, "600 K": 1e+21, "900 K": 1e+21}, "seebeck_coefficient_at_that_power_factor_microvolt_per_K": {"300 K": -183, "600 K": -201, "900 K": -226}, "gap_of_these_bands_eV": 3.69}, "structure": {"cell": {"a": 8.851, "c": 10.367}, "sites": [["Sc", "18f", 0.0425, 0.2665, 0.2057], ["Ir", "3a", 0, 0, 0], ["Ir", "3b", 0, 0, 0.5], ["O", "18f", 0.0212, 0.2148, 0.4011], ["O", "18f", 0.0275, 0.1861, 0.8694]], "relaxed_in": "r²SCAN", "starting_structure": "a calculated one from the Alexandria database"}, "ground_state": {"method": "r²SCAN", "program": "dft", "energy_above_hull_meV_per_atom": 74, "magnetic_order": "none"}, "notes_on_the_results": {"notes": ["The bands are r²SCAN's, corrected by a fit to HSE06's own levels at 36 k-points. Near the edges the fit misses a point that is left out of it by about 2 meV, on average.", "The bands have a gap of 3.69 eV, against a gap of 2.35 eV in r²SCAN with spin–orbit coupling.", "Within 0.3 eV of their bottom, the conduction bands have minima at Γ (one valley), at the zone-boundary point k = (0.5, 0.5, 0) (3 valleys, 0.01 eV higher), at the zone-boundary point k = (0, 1, 0.5) (one valley, 0.12 eV higher) and at Γ (one valley, 0.14 eV higher). Here k is in the reciprocal axes of the conventional cell. Valleys with a barrier of under 15 meV between them count as one.", "The highest power factor is sought among the dopings of 10¹⁷ to 10²¹ per cm³ that give the coefficient the carriers' own sign, and leave the Fermi level within 0.5 eV of the gap. At 600 and 900 K it is still rising at one of those limits."]}, "run_times": {"this_property": ["r²SCAN+SOC single point with band energies, 5 runs (20 atoms, 54 k-points): from 12 s (bands at 6 k-points) to 28 s (bands at 59 k-points) on 16 vCPUs (AMD EPYC), summing to 97 s.", "Gaussian-process model of a hybrid's correction to the bands, 3 runs: 1 to 2 s each on 4 vCPUs (AMD EPYC), summing to 5 s.", "HSE06+SOC single point with band energies, 4 runs (20 atoms, 3×3×3 k-mesh, light settings): from 93 s (bands at 6 k-points) to 2.0 min (bands at 9 k-points) on 32 vCPUs (AMD EPYC), summing to 7.0 min.", "BoltzTraP2, band interpolation and Boltzmann transport (20 atoms, 14 bands, 120 irreducible k-points): 6 s on 4 vCPUs (AMD EPYC).", "BoltzTraP2, band interpolation and search for valleys (20 atoms, 14 bands, 120 irreducible k-points): 3 s on 4 vCPUs (AMD EPYC).", "Together these used 4.2 vCPU-hours."]}}